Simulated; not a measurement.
{"formula": "In2Sn", "space_group": "R-3m", "property": "Mössbauer parameters", "of": {"nucleus": "119Sn"}, "method": {"name": "r²SCAN", "program": "dft", "known_error": "In our tests its isomer shifts missed 27 measured ones by 0.12 mm/s on average, and its splittings were typically a quarter off, and too large for tin(II)."}, "notes": ["The parameters are for atoms at rest. Velocities are for the γ ray of 23.87 keV. The splitting has the sign of eQVzz, for the excited level's tabulated quadrupole moment Q of −132 mb (Stone, IAEA, INDC(NDS)-0833, 2021).", "The isomer shift is against CaSnO₃ or SnO₂, from the density at the nucleus by a straight line that is fitted to the measured shifts of 27 sites. How well it ranks similar crystals hasn't been tested.", "Spin–orbit coupling is left out, which can move the gradients at and beside In and Sn. In our tests it moved some heavy elements' by next to nothing, and Bi's in Bi₂Se₃ by over half.", "The remaining notes are on the crystal's structure and ground state.", "r²SCAN puts grey tin, the reference for Sn, about 0.1 eV per atom too far below white tin, the metal (against the real difference in Mehl et al., arXiv:2010.07168). So a metal's formation energy can be about 0.1 eV too high for each Sn atom, as our fit to measured intermetallics also finds, with a wide scatter. That changes its energy above the hull only where elemental Sn is a competing phase."], "structure": {"cell": {"a": 5.542, "c": 9.165}, "sites": [["In", "6c", 0, 0, 0.3271], ["Sn", "3a", 0, 0, 0]], "relaxed_in": "r²SCAN", "starting_structure": "a calculated one from the Alexandria database"}, "values": {"sites": {"Sn": {"isomer_shift_mm_per_s": 2.45, "quadrupole_splitting_mm_per_s": 1.02, "Vzz_1e21_V_per_m2": -12.3, "asymmetry": 0.0, "Vzz_axis": "along c (towards a neighbouring In)"}}}, "ground_state": {"method": "r²SCAN", "program": "dft", "energy_above_hull_meV_per_atom": 30, "magnetic_order": "none"}, "notes_on_the_results": {"notes": ["By Löwdin's projections, Sn's valence shell holds 1.44 s and 2.49 p electrons, of which the p orbital along the axis of Vzz holds 0.92 electrons, and the two across it 0.79 each on average. These counts move charge from anions to cations, so they compare only between sites with like neighbours, and to about 0.03 electron. In our tests an imbalance of under 0.2 electron followed the gradient poorly. In a few test crystals an s electron was worth about +3.6 mm/s of shift, and a p electron −0.4.", "The remaining notes are on the crystal's structure and ground state.", "The crystal's relaxation began in space group C2/m with 3 atoms in the primitive cell, and ended within 0.03 Å of the higher symmetry of space group R-3m."]}, "run_times": {"this_property": ["r²SCAN single point with electric field gradients, 2 runs (3 atoms): 22 s (5,120 k-points) and 48 s (12,584 k-points) on 16 vCPUs (Intel Xeon).", "r²SCAN single point (3 atoms, 2,816 k-points): 20 s on 16 vCPUs (Intel Xeon).", "Together these used 24 vCPU-minutes."]}}